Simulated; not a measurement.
{"formula": "Sr2Pd7", "space_group": "R-3m", "property": "electric field gradients and quadrupole couplings", "method": {"name": "r²SCAN", "program": "our DFT code", "known_error": "In our tests on 74 crystals, none a known magnet or with a U, 83 quadrupole couplings lay typically 10% from the measured ones, but small ones can be far off, and in four salts with nearly degenerate d orbitals Fe's Mössbauer splittings were mostly 1.6 to 3 times too large."}, "notes": ["The gradients are for atoms at rest. Vzz is the tensor's principal value of largest size. A coupling is the size of eQVzz/h, for the isotope's tabulated quadrupole moment Q (Stone, IAEA, INDC(NDS)-0833, 2021). A site's number counts its element's sites in the structure's order.", "The gradients are those of the magnetic state, whose order, uneven filling of the orbitals or slight distortion can give a site a gradient or an asymmetry that the structure's symmetry forbids. Where it makes a site's atoms differ, the largest is given. An NQR line leaves out the hyperfine field of that order, which would split it."], "caution": "Some of these results are doubtful; see the notes after them.", "structure": {"cell": {"a": 5.458, "c": 39.958}, "sites": [["Sr", "6c", 0, 0, 0.3523], ["Sr", "6c", 0, 0, 0.4493], ["Pd", "3a", 0, 0, 0], ["Pd", "6c", 0, 0, 0.1118], ["Pd", "6c", 0, 0, 0.222], ["Pd", "9d", 0.5, 0, 0.5], ["Pd", "18h", 0.1659, 0.8341, 0.7229]], "relaxed_in": "r²SCAN", "starting_structure": "a calculated one from the Alexandria database"}, "values": {"sites": {"Sr1": {"Vzz_1e21_V_per_m2": 1.22, "asymmetry": 0.0, "isotope": "87Sr", "quadrupole_coupling_size_MHz": 9.02, "highest_NQR_line_MHz": 1.5}, "Sr2": {"Vzz_1e21_V_per_m2": 6.15, "asymmetry": 0.0, "isotope": "87Sr", "quadrupole_coupling_size_MHz": 45.4, "highest_NQR_line_MHz": 7.56}, "Pd1": {"Vzz_1e21_V_per_m2": -8.47, "asymmetry": 0.0, "Vzz_axis": "along c", "isotope": "105Pd", "quadrupole_coupling_size_MHz": 135, "highest_NQR_line_MHz": 40.6}, "Pd2": {"Vzz_1e21_V_per_m2": -2.94, "asymmetry": 0.0, "Vzz_axis": "along c", "isotope": "105Pd", "quadrupole_coupling_size_MHz": 47.0, "highest_NQR_line_MHz": 14.1}, "Pd3": {"Vzz_1e21_V_per_m2": -2.27, "asymmetry": 0.0, "Vzz_axis": "along c", "isotope": "105Pd", "quadrupole_coupling_size_MHz": 36.3, "highest_NQR_line_MHz": 10.9}, "Pd4": {"Vzz_1e21_V_per_m2": -2.52, "asymmetry": 0.37, "Vzz_axis": "at 41° to its shortest bond (to Pd)", "isotope": "105Pd", "quadrupole_coupling_size_MHz": 40.2, "highest_NQR_line_MHz": 11.8}, "Pd5": {"Vzz_1e21_V_per_m2": -6.36, "asymmetry": 0.61, "Vzz_axis": "at 40° to its shortest bond (to Pd)", "isotope": "105Pd", "quadrupole_coupling_size_MHz": 102, "highest_NQR_line_MHz": 28.7}}}, "ground_state": {"method": "r²SCAN", "program": "our DFT code", "energy_above_hull_meV_per_atom": 0, "magnetic_order": "ferromagnetic", "kind_of_order_is_decided_in_this_method": false}, "notes_on_the_results": {"notes": ["By Löwdin's projections, Pd1's d orbitals hold 9.35 electrons, and dxy + dx²−y² − (dxz + dyz)/2 − dz² is +0.10, with z along the axis of Vzz; Pd2's d orbitals hold 9.39 electrons, and dxy + dx²−y² − (dxz + dyz)/2 − dz² is +0.15, with z along the axis of Vzz; Pd5's d orbitals hold 9.35 electrons, and dxy + dx²−y² − (dxz + dyz)/2 − dz² is +0.11, with z along the axis of Vzz. These counts move charge from anions to cations, so they compare only between sites with like neighbours, and to about 0.03 electron. A positive imbalance makes Vzz more positive, but uneven p orbitals, which aren't counted, often outweigh it.", "The gradient at Pd1, Pd2, Pd3, Pd4 and Pd5 is what is left of large parts that cancel. In our repeats of gradients over 0.3 × 10²¹ V/m² that passed our other checks, our DFT code's and VASP's sizes differed by over a quarter at 3 of 36 sites of Pd and 12 of 55 of Pt.", "At Sr1 and Sr2, a coarser mesh of k-points may change the gradient by up to a quarter, or by 0.04 × 10²¹ V/m² where it is small.", "The remaining notes are on the crystal's structure and ground state.", "The magnetic order is undecided, since the lowest states are too close to rank with confidence. DFT often gives a metal weak moments that the real one lacks, so this one's may not be real."]}, "run_times": {"this_property": ["Our DFT code, r²SCAN single point with electric field gradients, 2 runs (18 atoms, spin-polarised): 36 s (338 k-points) and 74 s (722 k-points) on 16 vCPUs (AMD EPYC).", "Our DFT code, r²SCAN single point (18 atoms, 338 k-points, spin-polarised): 91 s on 16 vCPUs (Intel Xeon).", "Together these used 54 vCPU-minutes."]}}